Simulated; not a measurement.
{"formula": "Ta3WIr4", "space_group": "Pmmm", "property": "Bader charges", "method": {"name": "r²SCAN, with Bader's analysis of the density", "program": "our DFT code", "known_error": "In our tests on over 100 crystals, our DFT code's and VASP's mean charges of an element differed by 0.01 e in the median, and by about 0.3 e at most, in perchlorates, where our DFT code's match a calculation with all the electrons."}, "notes": ["Sites are numbered by element in the order of the structure's list, and are given only where an element's atoms differ by 0.05 e or more.", "A Bader charge is not an oxidation state: in a salt it's usually smaller, and in an alloy it also counts how the atoms share the space.", "Our own script averages the atoms' charges, and gives any maximum of the density on a bond between two like atoms of a non-metal or metalloid to those atoms.", "Electrons between the atoms, as in an electride, count as an atom's unless the density has a maximum there.", "The values leave out spin–orbit coupling."], "structure": {"cell": {"a": 3.874, "b": 4.003, "c": 8.051}, "sites": [["Ta", "1a", 0, 0, 0], ["Ta", "2r", 0, 0.5, 0.2622], ["W", "1c", 0, 0, 0.5], ["Ir", "1f", 0.5, 0.5, 0], ["Ir", "1h", 0.5, 0.5, 0.5], ["Ir", "2s", 0.5, 0, 0.2527]], "relaxed_in": "r²SCAN", "starting_structure": "a calculated one from the Alexandria database"}, "values": {"mean_charges_e": {"Ta": 1.39, "W": 0.66, "Ir": -1.21}, "charges_of_unlike_sites_e": {"Ir1": -1.3, "Ir2": -1.11, "Ir3": -1.21}, "mean_basin_volumes_Å3": {"Ta": 12.5, "W": 13.9, "Ir": 18.3}}, "ground_state": {"method": "r²SCAN", "program": "our DFT code", "energy_above_hull_meV_per_atom": 19, "magnetic_order": "none"}, "run_times": {"this_property": ["Our DFT code, r²SCAN single point with Bader charges (8 atoms, 700 k-points): 38 s on 4 vCPUs (AMD EPYC)."]}}